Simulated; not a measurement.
{"formula": "CuNiPt2O6", "space_group": "Cmmm", "property": "altermagnetism and spin splitting", "method": {"name": "r²SCAN+U (U = 3 eV on Cu and 2.4 eV on Ni)", "program": "dft", "known_error": "Its classing of a given order agreed with a second analysis for all 137 antiferromagnets in our tests, so it is as sure as the calculated order and structure."}, "notes": ["The values leave out spin–orbit coupling.", "The remaining notes are on the crystal's structure and ground state.", "In our tests on ten oxides and oxychlorides of divalent Cu, the gap in r²SCAN with a U missed measured ones by 0.4 eV on average, and was from 1.0 too narrow to 0.4 too wide.", "r²SCAN+U can choose the wrong magnetic order, or give one to a crystal that really has none.", "Where Cu is beyond divalent, the gap and the moments can be false: r²SCAN with a U gave both to LaCuO₃, whose films are paramagnetic metals (Wang et al., arXiv:2504.07369, 2025)."], "structure": {"cell": {"a": 6.958, "b": 9.726, "c": 3.115}, "sites": [["Cu", "2a", 0, 0, 0], ["Ni", "2b", 0.5, 0, 0], ["Pt", "4f", 0.25, 0.25, 0.5], ["O", "4j", 0, 0.1416, 0.5], ["O", "8p", 0.1939, 0.3732, 0]], "relaxed_in": "r²SCAN+U (U = 3 eV on Cu and 2.4 eV on Ni)", "starting_structure": "a calculated one from the Open Quantum Materials Database"}, "values": {"is_altermagnet": false, "largest_spin_moment_within_a_sphere_μB": 0.69}, "ground_state": {"method": "r²SCAN+U", "program": "dft", "energy_above_hull_meV_per_atom": 33, "magnetic_order": "antiferromagnetic"}, "notes_on_the_results": {"notes": ["In the calculated order, spins are opposed in all of the Cu–Cu pairs at 3.11 Å. The real crystal's pattern can be another.", "It isn't an altermagnet, since a translation takes one spin's atoms to the other's, which makes the two spins' bands the same at every k-point. None of the orders that were searched is one."]}}